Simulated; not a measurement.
{"formula": "Sr3MnRuO7", "space_group": "I4mm", "property": "magnetic ground state among collinear orders", "method": {"name": "r²SCAN+U (U = 1.7 eV on Mn)", "program": "dft", "known_error": "On oxides and halides with a U in our tests, it told rightly whether a magnet has a net moment or is an antiferromagnet in 158 of 184, missed measured ordered moments by 0.3 μB on average, and gave an order to 10 of 11 that really have none. Its competing phases and elements may have used any of our builds. Put on one zero, their energies agreed within 0.13 meV per atom in nine of ten, but about one magnetic run in fifty ended in another state."}, "notes": ["The moments are spins alone, and a site's is that within a sphere whose radius is about 0.4 of its atom's shortest bond. That holds only a third to three quarters of a 4d or 5d ion's spin.", "A label such as O1 counts that element's sites, in the structure's order."], "caution": "Some of these results are doubtful; see the notes after them.", "structure": {"cell": {"a": 3.928, "c": 20.036}, "sites": [["Sr", "2a", 0, 0, 0], ["Sr", "2a", 0, 0, 0.1739], ["Sr", "2a", 0, 0, 0.3656], ["Mn", "2a", 0, 0, 0.581], ["Ru", "2a", 0, 0, 0.7764], ["O", "2a", 0, 0, 0.4866], ["O", "2a", 0, 0, 0.6807], ["O", "2a", 0, 0, 0.8744], ["O", "4b", 0, 0.5, 0.085], ["O", "4b", 0, 0.5, 0.2777]], "relaxed_in": "r²SCAN+U (U = 1.7 eV on Mn)", "starting_structure": "a calculated one from the Materials Project"}, "values": {"magnetic_order": "antiferromagnetic", "kind_of_order_is_decided_in_this_method": false, "net_moment_μB_per_formula_unit": 0.0, "site_moments_μB": {"Mn": [3.04, -3.04], "Ru": [1.33, -1.33], "O1": [0.03, -0.03], "O2": [0.21, -0.21], "O3": [0.14, -0.14], "O5": [0.16, -0.16]}, "list_of_orders": [{"order": "the ground state's order (spins opposed in none of the Mn–Mn pairs at 3.89 Å, none of the Ru–Ru pairs at 3.89 Å, all of the Mn–Ru pairs at 3.97 Å and none at 6.74 Å)", "energy_meV_per_magnetic_atom": -16.5}, {"order": "Mn opposed to Ru (spins opposed in none of the Mn–Mn pairs at 3.89 Å, none of the Ru–Ru pairs at 3.89 Å, all of the Mn–Ru pairs at 3.97 Å and all at 6.74 Å)", "energy_meV_per_magnetic_atom": -16.3}, {"order": "spins opposed in none of the Mn–Mn pairs at 3.89 Å, half of the Ru–Ru pairs at 3.89 Å, half of the Mn–Ru pairs at 3.97 Å and half at 6.74 Å", "energy_meV_per_magnetic_atom": -15.3}, {"order": "parallel spins", "energy_meV_per_magnetic_atom": 0}, {"order": "spins opposed in all of the Mn–Mn pairs at 3.89 Å, all of the Ru–Ru pairs at 3.89 Å, all of the Mn–Ru pairs at 3.97 Å and half at 6.74 Å (1.0 μB on Ru)", "energy_meV_per_magnetic_atom": 148}]}, "ground_state": {"method": "r²SCAN+U", "program": "dft", "energy_above_hull_meV_per_atom": 10}, "notes_on_the_results": {"notes": ["By their coarse meshes of k-points, the list's energies can be several meV off.", "The magnetic order is undecided, since the lowest states are too close to rank with confidence. One of them has a net moment of 3.4 μB per formula unit, and the values are for another. Spins are opposed in all of the Mn–Ru pairs at 3.91 Å and in none of the Mn–Mn pairs at 3.93 Å. The spins form (001) layers 3.9 to 6.1 Å apart, two up and two down. The pairs that O bridges at over 140° are Mn–O–Ru at 3.91 Å (180°), all opposed; Mn–O–Mn at 3.93 Å (175°), all parallel; and Ru–O–Ru at 3.93 Å (178°), all parallel.", "This is the lowest state found from 11 collinear starts. The list's distances and energies, per Mn or Ru atom, are from rougher runs with fewer k-points, on the structure relaxed from parallel spins. With the two compared states relaxed and with the full k-points, this state lies 21 meV per Mn or Ru atom below parallel spins. The list leaves out further states, from +0.5 up.", "The electrons with a U may settle in several states, and this is the lowest that a search found in this cell.", "The crystal comes out as a metal with its U, which suits insulators: a U favours moments, and an order of charges or orbitals that would open a gap can be missed.", "The ground state leaves out spin–orbit coupling, which is strong on Ru, and can change or remove the moments, and with them the order and any gap."]}}